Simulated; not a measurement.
{"formula": "HfZrMnCo", "space_group": "F-43m", "property": "magnetocrystalline anisotropy and orbital moments", "method": {"name": "r²SCAN with spin–orbit coupling, in the projected form, by second variation, summed by tetrahedra", "program": "dft", "known_error": "On 20 ferromagnetic metals in our tests, given their measured structures and orders, it had the measured easy direction for 16 and the anisotropy constant within a factor of two for 10, but another order can reverse its sign. r²SCAN has no unique form for spins that can tilt. On 60 random magnets with small cells, in the DFT code but with smearing, older PAW data and coarser k-meshes, the spin–orbit part in its multicollinear form, which we trust less, differed from the projected form's by a median of 21%, and had the other sign for 6. In the projected form, second variation came within 10% of self-consistent runs for 56 of the 58 of those that had both."}, "notes": ["With so heavy an element, second variation can be a third off a self-consistent result.", "The anisotropy is for 0 K, and includes the dipolar energy. We haven't tested the orbital moments against measurements.", "The remaining notes are on the crystal's structure and ground state.", "r²SCAN puts the magnetic metals Cr, Fe and Co too low in energy beside many of their compounds, so one that has been made can seem unstable, most of all where that element is among its competing phases.", "r²SCAN can give a metal moments that are too large, or that the real one lacks, and can choose the wrong order."], "caution": "The crystal's structure or ground state is in some doubt; see the notes after the results.", "values": {"anisotropy_constant_MJ_per_m3": 1.06, "anisotropy_energy_meV_per_magnetic_atom": 0.21, "easy_axis": "c", "direction_is_clear_of_the_k_point_error": true, "orbital_moments_μB": {"spins along c": {"Mn": -0.017, "Co": 0.052}, "spins along a": {"Mn": -0.006, "Co": 0.05}}}, "structure": {"cell": {"a": 6.33}, "sites": [["Hf", "4a", 0, 0, 0], ["Zr", "4b", 0.5, 0.5, 0.5], ["Mn", "4c", 0.25, 0.25, 0.25], ["Co", "4d", 0.75, 0.75, 0.75]], "relaxed_in": "r²SCAN", "starting_structure": "a calculated one from the Alexandria database"}, "ground_state": {"method": "r²SCAN", "program": "dft", "energy_above_hull_meV_per_atom": 129, "magnetic_order": "antiferromagnetic"}, "notes_on_the_results": {"notes": ["In the calculated order, spins are opposed in 1/3 of the Co–Mn pairs at 3.16 Å and in 2/3 of the Co–Co pairs at 4.48 Å. The real crystal's pattern can be another.", "Spin–orbit coupling is added to the collinear state by second variation. In r²SCAN the spin moments within atomic spheres are Mn ±0.62, Co ±1.29 μB. The magnetic atoms are taken to be those of Mn and Co.", "The easy axis is c. Spins at right angles to it, along a, cost 0.209 meV per magnetic atom more, so K = 1.06 MJ/m³, to within about 0.05 from the k-points and how they are summed. The order has less symmetry than the crystal, and this is for the domain whose spins are reversed by the shortest step along [011] and kept by that along [110].", "In meV per magnetic atom, the energy along a less that along c is made of +0.195 from spin–orbit coupling in second variation with smearing, +0.020 from removing the smearing and −0.006 from the dipolar fields between the atoms (without a sample's shape). Half the change in each element's spin–orbit energy is Hf +0.143, Zr +0.014, Mn +0.005, Co +0.011. That splits what two elements cause together equally between them, and would add up to the first part if second order were exact.", "Orbital moments are means over a site's atoms, projected on orthogonalised (Löwdin) atomic orbitals, in second variation, and positive where parallel to the atom's spin.", "The dipolar part is summed over the spin density of the run without spin–orbit coupling. It leaves out each atom's field on itself, taking an atom to be all the points that lie nearest to it.", "In its projected form, r²SCAN sees the spin density only along the direction that is being tested, so a tilt of the spins away from that direction has no exchange field.", "The finest k-mesh has 3,456 points. The directions' energies are summed on it by tetrahedra, which have no smearing but converge more slowly with the k-mesh. The density, the spin and orbital moments and the elements' shares have a Gaussian smearing of 0.1 eV. The PAW data and the cutoff, of 561 eV, are the defaults of the DFT code.", "The remaining notes are on the crystal's structure and ground state.", "In its magnetic order, a distortion strains the crystal by up to 0.2%, which is averaged out in the structure that is given."]}, "run_times": {"this_property": ["r²SCAN single point (8 atoms, 432 k-points, spin-polarised): 43 s on 4 vCPUs (Intel Xeon).", "NumPy and SciPy, dipolar sum over the spin density: 3 s on 4 vCPUs (Intel Xeon).", "r²SCAN single point with force-theorem magnetic anisotropy, continued from the converged state (8 atoms, 432 k-points, 3,456-point k-mesh for the non-self-consistent bands, spin-polarised): 6.1 min on 4 vCPUs (Intel Xeon).", "Together these used 28 vCPU-minutes."]}}